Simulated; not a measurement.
{"formula": "CsAg2CeF8", "space_group": "I422", "property": "relaxed structure and formation energy", "method": {"name": "r²SCAN", "program": "dft", "known_error": "On oxides and halides in our tests, it missed measured formation enthalpies by 0.07 eV per atom and volumes by 1% on average. Its competing phases and elements may have used any of our builds. Put on one zero, their energies agreed within 0.13 meV per atom in nine of ten, but about one magnetic run in fifty ended in another state."}, "notes": ["A learned potential took the relaxation's first steps, and DFT finished it. No distortion of lower symmetry was looked for, except any that an order of spins or orbitals brings, so the crystal may be unstable against one.", "The hull is built from a list of measured and predicted phases of these elements, in the same method. Most of those were relaxed by a learned potential and then loosely by DFT, which in a few left the potential's cell as it was.", "In our tests the cohesive energies of 22 transition metals missed by 0.4 eV per atom on average, and a compound carries its elements' errors in proportion.", "The states at the Fermi level are averaged over about 0.1 eV.", "The formation energy is relative to bcc Cs, fcc Ag, fcc Ce and F₂ molecules.", "Our list of phases has no other structure of this formula, so none was compared.", "r²SCAN leaves the 4f electron of trivalent Ce at the Fermi level, which can make an insulator a metal. A partly filled 4f shell has several states in r²SCAN, and a calculation can end in one that is up to 0.1 eV per atom above the lowest.", "Without a U, r²SCAN can turn an insulating oxide or halide with moments into a metal.", "r²SCAN can give a metal moments that are too large, or that the real one lacks, and can choose the wrong order."], "caution": "Some of these results are doubtful; see the notes after them.", "values": {"formation_energy_eV_per_atom": -2.697, "energy_above_hull_meV_per_atom": 46, "cohesive_energy_eV_per_atom": 4.15, "band_gap_eV": 0.0, "states_at_fermi_level_per_eV_per_atom": 0.75, "unenhanced_sommerfeld_coefficient_mJ_per_K2_per_mol_of_atoms": 1.77, "density_g_per_cm3": 5.08, "volume_Å3_per_atom": 17.45, "magnetic_order": "ferromagnetic", "kind_of_order_is_decided_in_this_method": false, "net_moment_μB_per_formula_unit": 1.0, "dimensions_of_bonding": 3, "is_polar": false, "nearest_neighbours_Å": {"Ag–F": 2.18, "Ce–F": 2.28, "Cs–F": 2.96}, "neighbours": {"Cs": "8 F at 2.96 Å", "Ag": "4 F at 2.18 Å [AgF₄, with angles of 86, 98 and 159°]", "Ce": "8 F at 2.28 Å [CeF₈ square antiprism]", "F": "1 Ag at 2.18 Å, 1 Ce at 2.28 Å and 1 Cs at 2.96 Å"}, "lowest_mixture_of_other_formulas": [{"formula": "Ce6Ag7F31", "space_group": "R-3", "share_of_atoms": 0.524, "formation_energy_eV_per_atom": -3.12, "structure_is_by_analogy": true}, {"formula": "CsAgF3", "space_group": "I4/mcm", "share_of_atoms": 0.357, "formation_energy_eV_per_atom": -2.085, "structure_is_from": "the Materials Project"}, {"formula": "CsCeF5", "space_group": "P2_1/c", "share_of_atoms": 0.083, "formation_energy_eV_per_atom": -3.795, "structure_is_from": "the Materials Project"}, {"formula": "AgF2", "space_group": "Pbca", "share_of_atoms": 0.036, "formation_energy_eV_per_atom": -1.328, "structure_is_from": "the Materials Project"}], "energy_above_that_mixture_meV_per_atom": 46}, "structure": {"cell": {"a": 6.237, "c": 10.766}, "sites": [["Cs", "2a", 0, 0, 0], ["Ag", "4d", 0, 0.5, 0.25], ["Ce", "2b", 0, 0, 0.5], ["F", "16k", 0.1345, 0.2739, 0.6167]], "relaxed_in": "r²SCAN", "before_relaxation": {"source": "a calculated one, made by putting other elements into a structure from the Materials Project or the Crystallography Open Database and relaxing it with the learned potential PET-OMat", "space_group": "I422", "cell": {"a": 6.318, "c": 10.936}, "sites": [["Cs", "2a", 0, 0, 0], ["Ag", "4d", 0, 0.5, 0.25], ["Ce", "2b", 0, 0, 0.5], ["F", "16k", 0.1307, 0.2747, 0.6159]]}}, "notes_on_the_results": {"notes": ["Through its 4 F, Ag shares corners with 4 Ce. Through its 8 F, Ce shares corners with 8 Ag. That count leaves out Cs.", "The magnetic order is undecided, since the lowest states are too close to rank with confidence.", "Its Fermi level lies about 0.1 eV above a gap of about 0.5 eV, with 1 electron between them for every 12 atoms, and about 0.1 eV below a gap of about 0.7 eV, with 1 hole between them for every 12 atoms."]}, "run_times": {"relaxation_and_ground_state": ["r²SCAN single point, 4 runs (spin-polarised): from 26 s (12 atoms, 128 k-points, light settings) to 2.6 min (24 atoms, 216 k-points) on 4 vCPUs, summing to 4.7 min.", "r²SCAN single point, 4 runs (24 atoms, 64 k-points, spin-polarised, light settings): 20 to 29 s each on 16 vCPUs (AMD EPYC), summing to 96 s.", "r²SCAN single point (24 atoms, 64 k-points, spin-polarised, light settings): 8 s on one H100 GPU.", "r²SCAN relaxation (12 atoms, 200 k-points, spin-polarised, 7 steps): 3.9 min on 4 vCPUs (Intel Xeon 6975P-C).", "r²SCAN single point, 3 runs (12 atoms, 147 k-points, light settings): from 9 s to 47 s (both of those: spin-polarised) on 4 vCPUs, summing to 74 s.", "r²SCAN single point with band energies (12 atoms, 432 k-points, bands at 112 k-points, spin-polarised): 28 s on 16 vCPUs (AMD EPYC).", "r²SCAN single point with band energies, 2 runs (12 atoms, 432 k-points, spin-polarised): 1.7 min (bands at 12 k-points) and 2.8 min (bands at 20 k-points) on 4 vCPUs.", "Together these used 90 vCPU-minutes and 8 s of an H100."]}}